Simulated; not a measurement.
{"material": "amorphous SiO₂/largely crystalline HfO₂ with an oxide layer of 75% Ti and 25% Mg", "family": "dipole layers between amorphous silica and largely crystalline hafnia", "design": {"dopant": "Mg", "codopant": "Ti", "share": 75}, "added_cations_1e14_per_cm2": {"Mg": 1.81, "Ti": 5.44}, "method": "Learned potentials made this structure. NEP89 quenched the two films, and PET-MAD relaxed them, and then, with every mass set to 25 u, melted the middle of the stack at 5000 K, held it at 3200 K for 4.5 ps, cooled it to 1400 K in 9 ps and then to 100 K, and relaxed it. r²SCAN at 500 eV (PAW, Γ point, dipole correction) then relaxed it for up to 12 steps, towards 0.12 eV/Å. Atoms tagged 0 stayed where the potentials put them, and those tagged 2 moved as one body. The undoped stacks' and crystalline oxides' values were calculated beforehand in the DFT code, with the same PAW files. A threshold shift is the vacuum step of a blank, which is the same stack with a layer of HfO₂, less this stack's.", "check_against_measurements": "This method missed its check: for six elements, differences between mean shifts were 0.32 V off, where 0.25 was allowed and predicting no change gives 0.44. That supports a large change's direction, and not its size. The other quantities are unchecked. Measured with Ti alone, in other stacks: about +0.25 V for 1 nm of its oxide (Maeng et al., Applied Physics Letters 96, 082905, 2010).", "limits": "There is no silicon channel, gate metal or fixed charge, and the layer was put at the interface by hand. The potentials have no explicit long-range electrostatics. PET-MAD's energies favour large dipoles more than r²SCAN's do, so it probably exaggerates differences between layers. The slab's free faces can set its gap. The melt's height is fixed by an assumed volume for each oxide, which the added thickness mostly repeats.", "note": "This is one small glass. Its step scatters from glass to glass by 0.6 to 1.2 V, depending on the layer, so only the mean of many is a prediction. A state's shares are as the DFT code divides it among the atoms, and another division would give other shares.", "zero_of_the_shifts": "The blank only adds HfO₂ to HfO₂, which should shift nothing, yet its vacuum step lies 0.26 ± 0.05 V from that of the stack with no layer, for an unknown cause. So the zero of these shifts is unsure by about that much, and those from the blank were mostly more negative than the measured ones. This layer's mean shift is negative from the blank and positive from the stack with no layer, so the calculation doesn't show which way it moves a threshold.", "threshold_shift_of_all_cells_V": {"mean": -0.209, "standard_error": 0.064, "cells": 125, "mean_from_the_stack_with_no_layer": 0.057}, "r2SCAN": {"vacuum_step_hafnia_less_silica_eV": -0.947, "slab_gap_eV": 3.443, "highest_filled_state_shares": {"Si": 0.0, "O": 0.95, "Hf": 0.02, "Ti": 0.02, "Mg": 0.0}, "lowest_empty_state_shares": {"Si": 0.02, "O": 0.19, "Hf": 0.01, "Ti": 0.78, "Mg": 0.0}, "threshold_shift_V": -0.654, "largest_force_left_eV_per_angstrom": 0.784, "dopants": {"Mg": {"effective_coordination_number": 4.15, "oxygen_bond_angstrom": 2.019, "share_of_its_oxygens_on_Si": 0.22, "share_of_its_oxygens_on_Hf": 0.56}, "Ti": {"effective_coordination_number": 4.01, "oxygen_bond_angstrom": 1.857, "share_of_its_oxygens_on_Si": 0.27, "share_of_its_oxygens_on_Hf": 0.55}}, "Si_O_Si_bridges": 45, "oxygens_on_one_Si": 6, "O_O_bonds": 0}, "structure_from_the_learned_potentials": {"cell_angstrom": [10.5, 10.5, 29.0], "elements": "Si Si Si Si O Si O O O O O O O O Si O Si O O O O Si Si O Si O Si Si O Si O Si O O Si O O Si Si O Si O O O Si O Si O O O O O O O O Si O O O Si O O O O O O Si O O O Si O O O O Hf Hf Hf O O Hf O Hf O Hf O O Hf O O Hf Hf O O Hf Hf O O Hf Hf O O O O Hf O O Hf O Hf O O Hf O O O O O O O Hf O O O O Hf Hf O O O O O Hf Hf O O O O O O O O Hf Hf Ti O Ti O Ti O O Ti Mg O O O O Ti O Ti O O O Mg O O", "tags": "1011010101001010100110011001000000101001000111001101111100101101010111101222222221111221111221211111112211122121212122121112112122111222121222221111111111111111111111", "positions_angstrom": [[4.118, 9.698, 12.408], [0.029, 0.477, 6.413], [7.34, 2.722, 11.212], [1.305, 1.204, 10.019], [0.359, 4.674, 5.774], [0.382, 3.797, 11.14], [9.82, 3.483, 7.796], [9.638, 4.21, 12.056], [0.684, 6.24, 7.983], [3.779, 8.102, 12.482], [0.181, 1.954, 5.761], [3.672, 9.9, 8.065], [9.972, 7.414, 10.361], [10.15, 7.222, 5.785], [4.932, 3.729, 9.674], [7.643, 7.976, 5.863], [10.295, 6.152, 9.336], [6.54, 6.491, 7.661], [8.519, 3.264, 5.493], [4.308, 10.022, 10.788], [1.886, 1.892, 14.194], [5.299, 6.483, 8.673], [2.772, 0.63, 7.464], [8.018, 1.361, 11.915], [9.148, 0.174, 11.747], [7.267, 3.893, 7.715], [9.726, 9.904, 8.934], [3.061, 4.413, 11.887], [4.418, 3.445, 8.164], [9.18, 8.419, 6.289], [9.658, 9.838, 5.614], [4.358, 3.107, 6.594], [4.987, 6.878, 5.582], [2.139, 1.494, 8.692], [9.969, 7.737, 11.975], [1.559, 10.446, 6.621], [2.759, 10.26, 13.138], [0.732, 6.16, 6.353], [6.57, 6.749, 6.072], [5.128, 7.978, 9.304], [3.713, 6.039, 6.245], [9.44, 8.628, 7.908], [3.912, 6.239, 7.849], [5.932, 2.634, 10.379], [3.918, 9.061, 9.512], [2.833, 5.965, 11.558], [8.556, 4.02, 8.67], [9.779, 0.637, 7.858], [7.146, 3.85, 12.378], [1.064, 7.834, 12.293], [2.232, 6.563, 5.852], [0.247, 2.412, 10.296], [5.536, 5.262, 9.72], [9.068, 9.119, 12.43], [8.338, 3.198, 10.019], [1.686, 0.954, 12.858], [7.074, 5.351, 5.422], [8.817, 5.601, 8.993], [9.099, 6.745, 12.951], [9.993, 3.36, 6.185], [0.626, 5.035, 10.145], [2.22, 1.288, 11.342], [3.708, 4.437, 5.897], [0.659, 10.2, 9.751], [3.584, 1.677, 6.505], [1.608, 3.752, 12.176], [7.146, 3.866, 6.091], [3.599, 3.709, 10.555], [2.635, 8.189, 10.098], [8.759, 10.208, 10.191], [2.542, 7.526, 11.603], [5.812, 2.971, 5.86], [0.68, 0.16, 19.774], [0.709, 6.626, 23.525], [7.713, 6.625, 23.518], [4.212, 0.006, 22.047], [5.962, 2.671, 23.148], [7.712, 0.008, 22.049], [5.962, 4.142, 21.755], [9.464, 6.67, 21.562], [9.461, 2.67, 23.154], [0.923, 2.535, 16.89], [4.288, 9.111, 17.343], [2.785, 3.239, 18.894], [0.66, 9.414, 17.935], [5.963, 6.669, 21.562], [9.462, 4.142, 21.764], [4.177, 4.133, 17.753], [4.366, 7.651, 15.88], [4.198, 5.555, 19.89], [7.774, 9.256, 17.967], [7.712, 5.256, 22.045], [7.708, 3.818, 23.575], [0.809, 5.48, 19.896], [0.712, 5.258, 22.05], [7.542, 4.111, 18.393], [0.434, 2.698, 19.575], [7.747, 7.968, 19.524], [0.825, 4.108, 18.247], [2.338, 1.422, 19.488], [9.377, 0.046, 17.893], [3.466, 2.806, 16.291], [2.458, 1.422, 21.565], [2.461, 9.394, 21.764], [9.336, 1.472, 19.35], [6.205, 7.859, 17.477], [0.756, 7.974, 19.524], [0.71, 0.008, 22.051], [5.964, 1.419, 21.565], [5.909, 6.882, 19.442], [2.458, 6.673, 21.567], [2.603, 0.286, 17.828], [4.212, 5.257, 22.046], [4.236, 8.088, 19.259], [4.214, 6.623, 23.521], [2.333, 8.136, 17.47], [9.461, 9.393, 21.759], [4.213, 3.816, 23.573], [4.183, 0.619, 19.968], [5.963, 9.391, 21.758], [6.044, 1.284, 19.465], [7.742, 0.112, 19.872], [7.641, 5.502, 19.909], [0.711, 1.376, 23.526], [5.863, 5.495, 17.942], [9.529, 6.788, 19.354], [2.462, 2.67, 23.151], [7.72, 2.661, 19.807], [7.71, 9.067, 23.575], [0.709, 9.068, 23.576], [9.537, 8.037, 17.655], [6.958, 6.477, 14.758], [2.496, 6.873, 19.381], [2.46, 7.921, 23.152], [4.212, 9.065, 23.575], [0.712, 3.819, 23.578], [4.368, 5.113, 15.872], [7.712, 1.376, 23.524], [1.882, 5.145, 15.037], [4.211, 1.374, 23.52], [2.462, 4.143, 21.762], [9.461, 1.422, 21.568], [5.962, 7.919, 23.148], [9.461, 7.92, 23.148], [3.103, 3.95, 14.831], [8.707, 2.561, 17.518], [8.465, 4.835, 13.219], [7.333, 9.377, 15.484], [1.924, 1.277, 16.107], [7.067, 4.173, 16.345], [0.912, 10.313, 16.053], [6.032, 0.05, 14.929], [7.96, 8.043, 14.156], [5.986, 10.352, 18.02], [5.472, 10.098, 13.199], [6.917, 1.633, 15.075], [5.648, 2.922, 18.393], [8.055, 2.855, 15.79], [0.057, 0.644, 12.49], [5.783, 6.424, 16.093], [9.486, 5.102, 18.112], [9.02, 3.884, 14.587], [2.407, 5.505, 17.796], [2.683, 6.608, 16.104], [4.478, 10.442, 15.821], [3.94, 4.097, 13.193]]}, "structure_after_r2SCAN": {"cell_angstrom": [10.5, 10.5, 29.0], "elements": "Si Si Si Si O Si O O O O O O O O Si O Si O O O O Si Si O Si O Si Si O Si O Si O O Si O O Si Si O Si O O O Si O Si O O O O O O O O Si O O O Si O O O O O O Si O O O Si O O O O Hf Hf Hf O O Hf O Hf O Hf O O Hf O O Hf Hf O O Hf Hf O O Hf Hf O O O O Hf O O Hf O Hf O O Hf O O O O O O O Hf O O O O Hf Hf O O O O O Hf Hf O O O O O O O O Hf Hf Ti O Ti O Ti O O Ti Mg O O O O Ti O Ti O O O Mg O O", "tags": "1011010101001010100110011001000000101001000111001101111100101101010111101222222221111221111221211111112211122121212122121112112122111222121222221111111111111111111111", "positions_angstrom": [[4.103, 9.574, 12.364], [0.029, 0.477, 6.413], [7.295, 2.672, 11.187], [1.261, 1.196, 9.983], [0.359, 4.674, 5.774], [0.297, 3.771, 11.122], [9.82, 3.483, 7.796], [9.534, 4.278, 11.942], [0.684, 6.24, 7.983], [3.801, 7.978, 12.384], [0.181, 1.954, 5.761], [3.672, 9.9, 8.065], [9.998, 7.371, 10.356], [10.15, 7.222, 5.785], [4.9, 3.73, 9.674], [7.643, 7.976, 5.863], [10.309, 6.116, 9.334], [6.54, 6.491, 7.661], [8.519, 3.264, 5.493], [4.298, 9.982, 10.771], [1.805, 1.7, 14.067], [5.299, 6.483, 8.673], [2.772, 0.63, 7.464], [7.962, 1.294, 11.871], [9.056, 0.08, 11.71], [7.267, 3.893, 7.715], [9.726, 9.904, 8.934], [2.98, 4.334, 11.828], [4.418, 3.445, 8.164], [9.18, 8.419, 6.289], [9.658, 9.838, 5.614], [4.358, 3.107, 6.594], [4.987, 6.878, 5.582], [2.139, 1.494, 8.692], [9.968, 7.678, 11.965], [1.559, 10.446, 6.621], [2.696, 10.092, 13.025], [0.732, 6.16, 6.353], [6.57, 6.749, 6.072], [5.138, 7.975, 9.3], [3.713, 6.039, 6.245], [9.44, 8.628, 7.908], [3.912, 6.239, 7.849], [5.875, 2.614, 10.372], [3.908, 9.034, 9.492], [2.73, 5.892, 11.552], [8.556, 4.02, 8.67], [9.779, 0.637, 7.858], [7.098, 3.75, 12.393], [1.062, 7.82, 12.278], [2.232, 6.563, 5.852], [0.184, 2.371, 10.291], [5.513, 5.262, 9.731], [8.976, 9.023, 12.374], [8.283, 3.161, 9.989], [1.613, 0.769, 12.741], [7.074, 5.351, 5.422], [8.817, 5.601, 8.993], [9.146, 6.669, 12.939], [9.993, 3.36, 6.185], [0.63, 4.958, 10.087], [2.186, 1.227, 11.297], [3.708, 4.437, 5.897], [0.649, 10.178, 9.729], [3.584, 1.677, 6.505], [1.527, 3.676, 12.151], [7.146, 3.866, 6.091], [3.517, 3.69, 10.474], [2.62, 8.142, 10.048], [8.712, 10.155, 10.148], [2.512, 7.464, 11.551], [5.812, 2.971, 5.86], [0.476, -0.249, 19.319], [0.52, 6.197, 23.056], [7.523, 6.196, 23.049], [4.023, -0.422, 21.578], [5.772, 2.242, 22.679], [7.522, -0.421, 21.58], [5.772, 3.713, 21.286], [9.275, 6.241, 21.093], [9.272, 2.242, 22.685], [1.019, 1.757, 16.943], [4.037, 8.688, 16.992], [2.674, 2.892, 18.626], [0.473, 8.991, 17.52], [5.774, 6.24, 21.093], [9.273, 3.713, 21.295], [4.031, 3.847, 17.473], [4.179, 7.345, 15.437], [4.054, 5.135, 19.393], [7.622, 8.876, 17.494], [7.523, 4.827, 21.576], [7.518, 3.39, 23.106], [0.63, 5.069, 19.457], [0.523, 4.829, 21.581], [7.426, 3.706, 17.969], [0.243, 2.34, 19.284], [7.58, 7.548, 19.056], [0.691, 3.662, 17.893], [2.134, 1.043, 18.998], [9.222, -0.352, 17.411], [3.329, 2.496, 16.033], [2.269, 0.993, 21.096], [2.271, 8.966, 21.295], [9.219, 1.056, 18.904], [5.952, 7.523, 17.098], [0.557, 7.574, 19.095], [0.52, -0.42, 21.582], [5.774, 0.99, 21.096], [5.762, 6.499, 19.003], [2.269, 6.244, 21.098], [2.457, -0.346, 17.539], [4.022, 4.828, 21.577], [4.036, 7.682, 18.853], [4.024, 6.194, 23.051], [2.128, 7.654, 17.043], [9.271, 8.964, 21.29], [4.023, 3.387, 23.104], [4.024, 0.215, 19.476], [5.773, 8.962, 21.289], [5.862, 0.896, 18.984], [7.533, -0.31, 19.364], [7.476, 5.088, 19.464], [0.522, 0.947, 23.056], [5.817, 5.14, 17.49], [9.346, 6.38, 18.901], [2.272, 2.241, 22.682], [7.586, 2.229, 19.324], [7.521, 8.638, 23.106], [0.519, 8.639, 23.107], [9.359, 7.632, 17.194], [6.921, 6.12, 14.412], [2.292, 6.468, 18.955], [2.271, 7.492, 22.683], [4.023, 8.636, 23.105], [0.522, 3.39, 23.109], [4.202, 4.815, 15.603], [7.522, 0.947, 23.055], [1.625, 4.662, 14.872], [4.021, 0.945, 23.05], [2.272, 3.714, 21.292], [9.272, 0.993, 21.099], [5.773, 7.49, 22.679], [9.271, 7.491, 22.679], [2.784, 3.435, 14.537], [8.768, 2.232, 17.094], [8.373, 4.777, 13.232], [7.225, 9.037, 15.327], [2.035, 0.662, 15.847], [6.993, 3.706, 15.921], [0.899, 9.847, 15.604], [5.904, -0.222, 14.974], [7.841, 7.818, 13.944], [5.844, 10.097, 17.358], [5.439, 9.9, 13.2], [6.904, 1.233, 14.817], [5.51, 2.59, 18.008], [8.101, 2.502, 15.402], [-0.008, 0.509, 12.406], [5.581, 6.098, 15.694], [9.352, 4.709, 17.688], [9.11, 3.679, 14.388], [2.209, 5.089, 17.432], [2.501, 6.184, 15.726], [4.082, 10.186, 15.539], [3.869, 3.936, 13.092]]}, "run_times": ["melt and quench of 2 cells with the learned potential PET-MAD, 64 runs (166 atoms): 2,293 to 5,733 s each on 4 vCPUs (AMD EPYC, Intel Xeon).", "r²SCAN relaxation, 127 runs (166 atoms): 90 to 1,188 s each on 16 vCPUs (AMD EPYC, Intel Xeon).", "HSE06 single point, 4 runs (166 atoms): 429 to 590 s each on 16 vCPUs (AMD EPYC)."]}